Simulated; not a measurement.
{"formula": "KFeO2", "space_group": "Pbca", "property": "relaxed structure and ground state", "method": {"name": "rev-vdW-DF2", "program": "VASP 6.6.1", "in_general": "The crystal is relaxed with density functional theory in VASP, a plane-wave PAW code, using rev-vdW-DF2, a nonlocal van der Waals functional, with spin. DFT starts from a learned potential's guess (PET-MAD or PET-OMat) where that lies near the starting structure, and from the starting structure too where the guess goes far. A few collinear magnetic orders are tried wherever a moment survives, and the relaxation keeps the starting symmetry unless such an order lowers it. All this is at 0 K, for perfectly ordered crystals, without zero-point energy, spin–orbit coupling or a Hubbard U. VASP gives the energies, forces and stresses, and our own optimiser moves the atoms and the cell, with the stress corrected for the finite cutoff.", "caveats": ["This functional's exchange is a GGA's, which makes a magnetic insulator's gap far too narrow, or closes it. In our test rev-vdW-DF2 gave NiCl₂ 1.0 eV, where HSE06 gave 4.2."]}, "notes": ["This functional's exchange is a GGA's, which makes a magnetic insulator's gap far too narrow, or closes it. In our test rev-vdW-DF2 gave NiCl₂ 1.0 eV, where HSE06 gave 4.2."], "values": {"volume_Å3_per_atom": 15.3, "density_g_per_cm3": 3.44, "formation_energy_eV_per_atom": -1.655, "band_gap_eV": 1.64, "least_direct_gap_eV": 1.64, "magnetic_order": "antiferromagnetic", "net_spin_moment_μB_per_formula_unit": 0.0, "largest_atomic_spin_moment_μB": 3.16}, "structure": {"cell": {"a": 5.535, "b": 11.127, "c": 15.896}, "sites": [["K", "8c", 0.1971, 0.2341, 0.1834], ["K", "8c", 0.2427, 0.0166, 0.5612], ["Fe", "8c", 0.2148, 0.236, 0.435], ["Fe", "8c", 0.262, 0.5087, 0.8106], ["O", "8c", 0.0588, 0.5227, 0.2147], ["O", "8c", 0.0794, 0.7002, 0.0156], ["O", "8c", 0.1502, 0.592, 0.3985], ["O", "8c", 0.1791, 0.1664, 0.8419]], "relaxed_in": "rev-vdW-DF2", "starting_structure": "a measured one from the Crystallography Open Database", "before_relaxation": {"space_group": "Pbca", "cell": {"a": 5.577, "b": 11.227, "c": 15.89}, "sites": [["K", "8c", 0.184, 0.238, 0.18], ["K", "8c", 0.242, 0.008, 0.572], ["Fe", "8c", 0.215, 0.237, 0.435], ["Fe", "8c", 0.243, 0.506, 0.817], ["O", "8c", 0.068, 0.519, 0.216], ["O", "8c", 0.091, 0.711, 0.017], ["O", "8c", 0.157, 0.584, 0.404], ["O", "8c", 0.218, 0.169, 0.839]]}}, "measured": ["Measured at an unlisted temperature: a = 5.577 Å, b = 11.227 Å and c = 15.890 Å (Tomkowicz and Szytuła, Journal of Physics and Chemistry of Solids 38, 1117, 1977; COD 1530885). The relaxed volume is 1.6% smaller. In the measured cell, the relaxed fractional coordinates put every atom within 0.23 Å of its measured place. One K atom's 2 nearest K in the measured crystal lie at a mean of 3.31 Å, and in the relaxed one the same atoms lie at a mean of 3.41 Å. Either the calculation or the measurement may be at fault, since published coordinates are often much less sure than the cell."], "notes_on_the_results": {"notes": ["Relaxed KFeO₂: space group Pbca, 64 atoms in the primitive cell, 15.30 Å³ per atom, 3.44 g/cm³", "Neighbours: K1 has 8 O at 2.75 to 3.34 Å and 1 Fe at 3.27 Å [1 more O at 3.59 Å]. K2 has 7 O at 2.64 to 3.38 Å and 1 Fe at 3.16 Å [1 more O at 3.55 Å]. Fe1 and Fe2 have 4 O at 1.85 to 1.86 Å [FeO₄ tetrahedron, angles 107 to 114°]. O1 has 2 Fe at 1.85 Å (131° apart) and 4 K (2 at 2.68 to 2.76 and 2 at 3.19 to 3.34 Å). O2 and O3 have 2 Fe at 1.85 to 1.86 Å (131 to 139° apart) and 3 K at 2.64 to 2.97 Å. O4 has 2 Fe at 1.85 Å (139° apart) and 4 K at 2.75 to 3.31 Å. The shortest K–K distance is 3.34 Å and Fe–Fe 3.37 Å.", "DFT ends in this structure both from the starting structure and from a learned potential's guess.", "Formation energy: −1.655 eV per atom, from bcc K (space group Im-3m), ferromagnetic bcc Fe (space group Im-3m) and O₂ molecules.", "Magnetism: antiferromagnetic, with no net moment. Spins are opposed in all of the Fe2–Fe2 pairs at 3.37 Å and in all of the Fe1–Fe2 pairs at 3.38 Å. The spins form alternating (001) layers, 2.1 Å apart. The moments within atomic spheres, whose radii are about 0.4 of each atom's shortest bond and so grow with it, are Fe1 ±3.15, Fe2 ±3.16 μB. A doubled cell would be over our limit of 80 atoms, so spins that are one cell apart were parallel in every start.", "This is the lowest state found from nine collinear starts. On the structure relaxed from parallel spins, rougher runs with fewer k-points give the states these energies in meV per Fe, by the share of pairs that are opposed: this order (all of Fe2–Fe2 at 3.41 Å, all of Fe1–Fe2 at 3.41 Å, all at 3.48 Å and all of Fe1–Fe1 at 3.51 Å), −595; all of Fe2–Fe2 at 3.41 Å, none of Fe1–Fe2 at 3.41 Å, all at 3.48 Å and all of Fe1–Fe1 at 3.51 Å, −469; all of Fe2–Fe2 at 3.41 Å, all of Fe1–Fe2 at 3.41 Å, none at 3.48 Å and all of Fe1–Fe1 at 3.51 Å, −467; parallel, 0. With each relaxed and with the full k-points, this state lies 661 meV per Fe below parallel spins. The list leaves out further states, from −459 up.", "Band gap (rev-vdW-DF2): 1.64 eV, direct, at a point near k = (0.36, 0.5, 0.35). The valence bands are as high at the zone-boundary point k = (0.5, 0, 0), to within 0.01 eV. Here k is in the reciprocal axes of the conventional cell."]}, "run_times": {"this_calculation": ["The learned potential PET-OMat, first guess at the structure, which DFT may not use (64 atoms): 15 s on 4 vCPUs (AMD EPYC).", "VASP, rev-vdW-DF2 single point, 15 runs (64 atoms): from 9.9 min (8 k-points, light settings) to 2.0 h (30 k-points, spin-polarised) on 32 vCPUs, summing to 7.3 h.", "The learned potential PET-OMat, finite-difference Hessian to precondition DFT's relaxation, 3 runs (64 atoms): 17 to 22 s each on 4 vCPUs (AMD EPYC), summing to 58 s.", "VASP, rev-vdW-DF2 relaxation, 3 runs (64 atoms, spin-polarised): from 97 min (6 k-points, 8 steps) to 4.8 h (8 k-points, 15 steps) on 32 vCPUs (AMD EPYC), summing to 8.5 h.", "VASP, rev-vdW-DF2 single point with band energies (64 atoms, 30 k-points, bands at 88 k-points, spin-polarised): 6.6 h on 32 vCPUs (AMD EPYC).", "Together these used 715 vCPU-hours."]}}